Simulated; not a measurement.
{"formula": "CuSeO4", "space_group": "C222_1", "property": "Bader charges", "method": {"name": "r²SCAN+U (U = 3 eV on Cu), with Bader's analysis of the density", "program": "our DFT code", "known_error": "In our tests on over 100 crystals, our DFT code's and VASP's mean charges of an element differed by 0.01 e in the median, and by about 0.3 e at most, in perchlorates, where our DFT code's match a calculation with all the electrons."}, "notes": ["A Bader charge is not an oxidation state: in a salt it's usually smaller, and in an alloy it also counts how the atoms share the space.", "Our own script averages the atoms' charges, and gives any maximum of the density on a bond between two like atoms of a non-metal or metalloid to those atoms.", "The remaining notes are on the crystal's structure and ground state.", "In our tests on ten oxides and oxychlorides of divalent Cu, the gap in r²SCAN with a U missed measured ones by 0.4 eV on average, and was from 1.0 too narrow to 0.4 too wide.", "r²SCAN+U can choose the wrong magnetic order, or give one to a crystal that really has none."], "caution": "The crystal's structure or ground state is in some doubt; see the notes after the results.", "values": {"mean_charges_e": {"Cu": 1.33, "Se": 3.0, "O": -1.08}, "mean_basin_volumes_Å3": {"Cu": 11.8, "Se": 7.9, "O": 15.8}}, "structure": {"cell": {"a": 5.353, "b": 8.155, "c": 7.693}, "sites": [["Cu", "4b", 0, 0.205, 0.25], ["Se", "4a", 0.3938, 0, 0], ["O", "8c", 0.0718, 0.3403, 0.0469], ["O", "8c", 0.2212, 0.032, 0.1734]], "relaxed_in": "r²SCAN+U (U = 3 eV on Cu)", "starting_structure": "a calculated one from the Alexandria database"}, "ground_state": {"method": "r²SCAN+U", "program": "our DFT code", "energy_above_hull_meV_per_atom": 56, "magnetic_order": "ferromagnetic", "kind_of_order_is_decided_in_this_method": false}, "notes_on_the_results": {"notes": ["The remaining notes are on the crystal's structure and ground state.", "The crystal lies 56 meV per atom above another structure of this formula, one from the Materials Project in space group Pnma.", "The magnetic order is undecided, since the lowest states are too close to rank with confidence.", "The gap depends on the order: in r²SCAN+U and on the same k-points, another state, with opposed spins and no net moment, has a gap that is 0.16 eV wider."]}, "run_times": {"this_property": ["Our DFT code, r²SCAN+U single point with Bader charges (12 atoms, 240 k-points, spin-polarised): 2.6 min on 4 vCPUs (Intel Xeon)."]}}